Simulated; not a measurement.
{"film": "NiSi2", "face": "NiSi₂(111)", "precursor": "Ni(PF3)4", "co_reactants": ["SiH2Cl2"], "about": "A calculated cycle of thermal atomic layer deposition (ALD), in growth on one face of the film itself, so it says nothing of nucleation on another material. Its values are calculated, and use a measurement only where they say so. The precursor and the process may never have been tried, and volatility wasn't calculated. * marks an adsorbed species, (g) a gas and (s) a solid. Formulas show which atoms are joined, and no multiple bonds.", "caveat": "In rev-vdW-DF2's tests of this slab with Cl, CO and an adatom, a finer k-mesh than the energies' moved an energy of adsorption by up to 0.02 eV (2.5%), a wider cell (where the site was the same) by 0.009 eV (1.1%), and more held layers by 0.01 eV (1.2%), where the percentages are of those energies' mean size.", "series": ["Thermal ALD on NiSi₂(111) with SiH2Cl2, in which the metal's precursor changes", "Thermal ALD on NiSi₂(111) from Ni(PF3)4, in which the co-reactant changes", "Thermal ALD from Ni(PF3)4 and SiH2Cl2, in which the film or its face changes"], "conditions": "Ni(PF3)4 at 10 Pa for 2 s, then SiH2Cl2 at 100 Pa for 10 s, each followed by 5 s in vacuum.", "method": {"slab": "The slab was cut from the crystal at rev-vdW-DF2's lattice (a = 5.437 Å), and is 10.9 Å thick, with its lowest 50% of atoms held and Si outermost. In rev-vdW-DF2 it had the lowest surface energy of 18 endings of 9 low-index faces that aren't polar, each in its smallest cell, at chemical potentials midway between those of the film's equilibria with its two neighbouring solids.", "dft": "Plane-wave PAW DFT in our DFT code. Each adsorbed fragment and each step was calculated alone on a slab about 11 to 14 Å wide. Learned potentials proposed poses and paths, and rev-vdW-DF2 gave the structures and the adsorbates' harmonic vibrations. r²SCAN+rVV10, optB88-vdW and RPBE are single points on those. optB88-vdW is close kin to rev-vdW-DF2, so their agreement shows little. RPBE has no dispersion, and can leave a molecule unbound on those structures, which acts as a false barrier to its landing, so its kinetics means little for bulky precursors.", "network": "The steps were listed by rule: the loss of each ligand, the scissions of small fragments, chosen transfers of H and of ligands, and the ways to volatile products. A step outside that list may be faster. A metal complex or silane that any of our cycles doses is taken only in the pose in which it lands, even where a step makes it on the face. Some have a form that is lower by 0.2 to about 2 eV, so such a step can be far too slow.", "rates": "Harmonic transition-state theory, on the adsorbates' own modes less a saddle's lowest, with those under 50 cm⁻¹ raised to that, and ideal gases with their full entropy. There's no tunnelling, and equivalent paths count once. Diffusion and a molecule's landing in its adsorbed state are assumed to have no barrier. An atom joins or leaves a solid, with no barrier, as a bare adatom. On a flat face a lone one usually lies well above the solid, so the last ligand may leave more easily at a real step or island. A metal atom can also do so with one of the face's O, as at a kink, and in a further run with one halogen. Either can give etching, which may or may not be real. Where DFT's layers of a compound film's own elements, or of Al or Zn, gather into islands, atoms also pass straight between those and the solids, which can speed etching as well as growth, though a step's values are a lone adatom's. Other atoms first have to leave theirs.", "simulation": "Our own mean-field rate equations, with 15 sites a nm² and nothing fitted to measurements, ran from the clean face for up to 100 cycles. Residues can go on building up for thousands, so even a growth that isn't marked as still changing may later fall, or stop. By-products never return, one with a metal, Si or B but no C or H leaves no faster than its vapour pressure in that functional allows (where it isn't also a reactant, and the calculated solids and 100 Pa of O2 can make it up; RPBE's is often many powers of ten above the others', and can give false etching), and the face keeps its structure. In a cycle, residues stay on top and block the face, and a solid that their chemical potentials favour is only noted. The precursor was also run by itself, on the steps that all its cycles on this face share, and once more with its metal's carbides, nitrides, oxides and phosphides free to grow and one atomic layer of the film within reach. Any carbon of its own can also become graphite, with no barrier, in a third such run, and in no other. In those three its own O, and its N except on a nitride, are crowded as its other fragments are. No other solid has a surface of its own, so the model can miss the growth of an oxide that ends a real window. The cycles ended sooner only where they repeated exactly, or were very slow to integrate. Any others are marked as still changing if their deposit varied by over 5% plus 0.005 atoms a nm² in the last 30, unless they swing. A swing's mean can depend on the time steps. The metal and each calculated compound of the film's two elements can grow, with no barrier to nucleation or to mixing, though a bare metal atom reaches a compound only through its pure solid, and one atomic layer of the earlier film can react in each cycle, or in the whole of a reactant's run by itself. Many windows rest on that depth. Si or B that nothing takes up stays adsorbed, so its dose limits itself by assumption. Bare foreign adatoms that are under 1e-20 a site name no solid, unless the face also holds islands of them, or bare carbon chains.", "crowding": "A fragment's binding weakens as in DFT's layers of it, or of one with the same two or more atoms other than H, and steeply beyond the densest, which a small cell can make too sharp for a large ligand. Any other, and NH3, is raised by the layer's spreading pressure times its van der Waals footprint, and if it's volatile by at most its binding. Any attraction in DFT's layers is left out, unless single atoms gather into islands. A gas with a calculated vapour pressure counts as volatile above 1e-4 Pa, a sharp switch that can itself start or stop the growth. Only this cycle's own layers lend their curves, so another cycle on this face may crowd the same fragment differently. A molecule that may lie on top of the layer takes almost no room, so one that evaporates slowly can pile up past a layer. A metal complex's saddle is raised as its reactants are, and any other by the mean of its two sides. There are no hydrogen bonds between unlike species, so NH3 and H2O are hindered too much. In 5678 of our rev-vdW-DF2 calculations of a fragment or a saddle in a layer of another, made after this rule was chosen, the mean rise was 0.52 eV, and 0.80 eV by this rule, whose mean error was 0.50 eV (77% of the rises' mean size). 40% of those layers were of O, CO, Cl or F, and 75% on pure metals. A full layer can jam, since a step's products need their whole size in it, which can give a false lack of growth. Growth can be very sensitive to those sizes: making one residue 7% smaller cut one cycle's a hundredfold, and giving fragments that differ only in H their own sizes, in place of one, moved some onsets by over 200 K, in several functionals alike. The model also assumes that H crowds only H, that bare metal atoms crowd only each other, that a co-reactant's own O, N, halogen, Si, B, Al or Zn species crowd only each other (but for O beside a halide or oxide precursor), and that all the rest crowd each other. In DFT's layers those groups do crowd each other. The assumption stands in for a real layer's defects and for reactions on top of it, so the groups' amounts can add up to more than a real face holds. One further run has a single group."}, "checks_against_measurements": ["This model missed our pass mark against published processes (70% of each outcome right, and temperatures within 50 K, better than guessing their median and 75% in order). So did an earlier version, whose cases guided its changes. It ran at its own doses, on flat faces, and is fitted to no case, but wasn't built blind to any. Growth counted, self-limited or not, at any temperature that the paper tried, unless one foreign solid stayed favoured. The figures are rev-vdW-DF2's. Its new cases are too few for a pass. Of 6 processes that grew the metal, it grew it in 3, but all of those are just old cases with one more dose. In 6 that grew an oxide or a nitride, it grew no metal, but nothing else either. For 7 precursors, its temperatures of decomposition were a mean 219 K from the published ones (42% of the absolute temperature; +162 K with its sign), or 120 K (23%; +40 K) if their carbon can become graphite, against 85 K for guessing their median. Many of the published ones are only upper bounds, and one is disputed. On the old cases, which are no test of the changes, it grew the metal in 19 of the 24 that did (RPBE in 4, and rev-vdW-DF2 in 2 if every adsorbate crowds every other), and wrongly in 3 of the 11 that didn't. It was off by 78 K (16%; +58 K) in 18 lowest reported temperatures of growth, against 47 K for guessing, and by 267 K (50%; +255 K) in 8 of decomposition, or 126 K (24%; +37 K) with graphite, against 86 K. Temperatures outside 50 to 650 °C count as those ends, and without graphite 9 of the 15 precursors didn't decompose below 650 °C. Most of the processes that grew the metal burn the ligands of Ru, Rh or Ir, and none confirms the model's growth from a chloride, or of a silicide or an aluminide.", "Against the tabulated enthalpies of 26 whole reactions of 12 precursors (halides, carbonyls and RuO₄), for each molecule of precursor, the mean absolute error was 1.57 eV (47% of the mean size) in rev-vdW-DF2, 1.59 (47%) in r²SCAN+rVV10, 1.94 (57%) in optB88-vdW and 1.76 (52%) in RPBE. Every one was too far uphill in every method, so the methods' spread doesn't show this error. VASP repeated three of them in all but RPBE, and was a further 0.05 to 0.36 eV uphill (2% to 13% of the error). In rev-vdW-DF2, 93 differences between them of over 0.3 eV (5.1 on average) were 15% off, and 95% had the right sign. So rev-vdW-DF2 missed our pass mark (0.5 eV and 15%). For 3 that burn two precursors' ligands, the mean absolute error was 5.53 eV (8.9% of the mean size) in rev-vdW-DF2, 4.46 (7.1%) in r²SCAN+rVV10, 5.67 (9.1%) in optB88-vdW and 4.88 (7.8%) in RPBE. So rev-vdW-DF2 missed our pass mark (the same).", "Against 15 barriers of small molecules on Ru, Rh, Ir and NiAl, derived from measurements (three are those of functionals that match molecular beams, one of them RPBE), the mean absolute error was 0.41 eV (46% of the mean size) in rev-vdW-DF2, 0.50 (55%) in r²SCAN+rVV10, 0.35 (39%) in optB88-vdW and 0.16 (18%) in RPBE. On average rev-vdW-DF2 put the 7 from the gas 0.56 eV (77%) too low, the 5 splittings on the surface 0.29 eV (31%) too low and the 3 recombinations 0.28 eV (22%) too high. In rev-vdW-DF2, 29 differences between them of over 0.2 eV (0.87 on average) were 58% off, and 86% had the right sign. So rev-vdW-DF2 missed our pass mark (0.2 eV and 25%, with differences under 50% off and 85% right in sign). RPBE met it. Trends between faces are barely tested. No measured case had a halogen, a precursor or a large ligand, or was on Mo or a silicide.", "Against 9 binding energies of H, O and small molecules on Ru, Rh and Ir, derived from measurements, the mean absolute error was 0.33 eV (29% of the mean size) in rev-vdW-DF2, 0.49 (43%) in r²SCAN+rVV10, 0.33 (29%) in optB88-vdW and 0.29 (25%) in RPBE. In rev-vdW-DF2, all of them were too strong. RPBE's error is mostly that of NH₃ and two alkanes, which it binds too weakly or not at all. In rev-vdW-DF2, 7 differences between them of over 0.2 eV (0.61 on average) were 25% off, and 100% had the right sign. So rev-vdW-DF2 missed our pass mark (0.2 eV and 25%, with differences under 50% off and 85% right in sign). Trends between faces are barely tested. No measured case had a halogen, a precursor or a large ligand, or was on Mo or a compound."], "this_network": {"fragments": 55, "steps": {"with a saddle": 63, "with no saddle on their lowest proposed path": 1, "with an estimated top": 2, "dropped, since a fragment of theirs falls apart by itself": 3}, "layers": 11}, "how_steps_are_given": "Each functional's list is the reaction energy and the barrier (electronic, in eV), and log10 of the rate constant per second at 200, 300 and 400 °C. All are for the bare face, and count from reactants that lie apart, so crowding changes them. A rate is the constant times each reactant's coverage, and a landing's is for one site at its dose's pressure. The bonds and the prefactor are rev-vdW-DF2's, and the prefactor goes with the electronic barrier at 300 °C. The lists of fastest steps rank only scissions, chosen transfers and desorption, and not additions or most other reverse steps, which may be faster.", "cycle": {"simulation": "rev-vdW-DF2's at 400 °C", "outcome": "no growth of NiSi2", "route": "A closed route for one unit of film, which doesn't run at any useful rate. It's pieced together from the commonest steps in any of that simulation's cycles, with a preference for taking up a co-reactant and for ordinary by-products.", "net": {"reaction": "Ni(PF3)4(g) + 2 SiH2Cl2(g) → NiSi2(s) + 4 PF3(g) + 4 HCl(g)", "electronic energy, and free energy at 200, 300 and 400 °C with each gas at 1 bar, in eV": {"rev-vdW-DF2": [3.65, -0.07, -0.78, -1.48], "r²SCAN+rVV10": [4.54, 0.81, 0.11, -0.59], "optB88-vdW": [4.07, 0.34, -0.37, -1.07], "RPBE": [3.34, -0.38, -1.09, -1.79]}, "agreement": "The functionals disagree on the sign at 300 °C, where they differ by up to 1.20 eV, or 204% of its mean size.", "by_other_methods": {"about": "Enthalpy at 298 K, partly from measurement. The gases and the solid's free atoms are in each method, in Gaussians, with rev-vdW-DF2's vibrations. The atoms condense by their elements' measured enthalpies of sublimation (CRC Handbook, 2000), and a compound forms from its elements in rev-vdW-DF2. It has no spin–orbit coupling, whose lowering of a heavy atom would put deposition further downhill. No rate or simulation uses it. Against the tabulated enthalpies of 12 reductions of gaseous halides and oxides by H₂, the mean absolute error was 0.46 eV (20% of the mean size) in ωB97M-V, 0.55 (23%) in ωB97M(2) and 0.35 (15%) in CCSD(T). So ωB97M-V missed our pass mark (0.5 eV and 15%). On the 26 reactions by which the slabs' methods were checked, the mean absolute error was 0.72 eV (21% of the mean size) in ωB97M-V, 0.85 (25%) in ωB97M(2) and 0.32 (9.4%) in CCSD(T). On the 3 that burn ligands, the mean absolute error was 1.68 eV (2.7% of the mean size) in ωB97M-V, 1.68 (2.7%) in ωB97M(2) and 0.32 (2.1%) in CCSD(T) (on the 1 that gave a value). No scored case had Rh or Ir. The double hybrid ωB97M(2) can break down on Ni and Co complexes: it gives 4.0 eV for Ni(CO)4 → Ni + 4 CO, over twice CCSD(T)'s 1.9. No scored case had Co.", "enthalpy_at_25_°C_eV": {"CCSD(T)": 3.39, "ωB97M-V": 2.86, "ωB97M(2)": 5.45}}}, "doses": [{"dose": "Ni(PF3)4", "sum": "Ni(PF3)4(g) + 2 Si* → NiSi2(s) + 4 PF3(g)", "steps": [{"step": "Ni(PF3)4(g) → Ni(PF3)4*", "rev-vdW-DF2": [-0.49, 0.0, 3.6, 3.5, 3.0], "r²SCAN+rVV10": [-0.58, 0.0, 3.6, 3.6, 3.5], "optB88-vdW": [-0.68, 0.0, 3.6, 3.6, 3.5], "RPBE": [0.24, 0.24, -3.7, -3.0, -2.4]}, {"step": "Ni(PF3)4* → Ni(PF3)3* + PF3*", "note": "Its top isn't a converged saddle, but is held where a learned potential's was.", "rev-vdW-DF2": [-0.12, 1.3, -0.7, 1.7, 3.4], "r²SCAN+rVV10": [0.0, 1.5, -2.8, 0.0, 1.9], "optB88-vdW": [-0.1, 1.22, 0.2, 2.5, 4.0], "RPBE": [0.61, 1.7, -4.9, -1.8, 0.4], "log10_prefactor": 13.2}, {"step": "Ni(PF3)3* → Ni(PF3)2* + PF3*", "rev-vdW-DF2": [-0.01, 0.12, 11.3, 11.5, 11.7], "r²SCAN+rVV10": [0.16, 0.16, 11.2, 11.4, 11.6], "optB88-vdW": [-0.01, 0.11, 11.4, 11.6, 11.8], "RPBE": [-0.19, 0.19, 10.6, 10.9, 11.1], "bonds_at_the_saddle": "Ni–P 2.72 Å", "log10_prefactor": 12.6}, {"step": "Ni(PF3)2* → Ni(PF3)* + PF3*", "rev-vdW-DF2": [-0.03, 0.96, 2.5, 4.3, 5.5], "r²SCAN+rVV10": [0.11, 0.94, 2.7, 4.4, 5.6], "optB88-vdW": [0.02, 1.04, 1.6, 3.6, 4.9], "RPBE": [-0.13, 1.06, 1.5, 3.4, 4.8], "bonds_at_the_saddle": "Ni–P 2.41 Å", "log10_prefactor": 12.7}, {"step": "Ni(PF3)* → Ni* + PF3*", "rev-vdW-DF2": [1.06, 1.18, 1.4, 3.5, 5.1], "r²SCAN+rVV10": [1.3, 1.42, -1.2, 1.4, 3.3], "optB88-vdW": [1.0, 1.12, 2.0, 4.1, 5.5], "RPBE": [1.09, 1.09, 2.6, 4.7, 6.1], "bonds_at_the_saddle": "Ni–P 3.63 Å", "log10_prefactor": 13.9}, {"step": "PF3* → PF3(g)", "times": "4", "rev-vdW-DF2": [0.3, 0.3, 12.9, 13.1, 13.1], "r²SCAN+rVV10": [0.34, 0.34, 12.5, 12.9, 13.1], "optB88-vdW": [0.36, 0.36, 12.3, 12.7, 13.0], "RPBE": [-0.14, 0.0, 13.0, 13.1, 13.1], "log10_prefactor": 15.8}, {"step": "Ni* → Ni(s)", "reaction_energy_eV": {"rev-vdW-DF2": 0.28, "r²SCAN+rVV10": 0.28, "optB88-vdW": 0.23, "RPBE": 0.4}}, {"step": "1/2 Ni(s) + Si* → 1/2 NiSi2(s)", "times": "2", "reaction_energy_eV": {"rev-vdW-DF2": -0.59, "r²SCAN+rVV10": -0.73, "optB88-vdW": -0.47, "RPBE": -0.49}}]}, {"dose": "SiH2Cl2", "sum": "2 SiH2Cl2(g) → 4 HCl(g) + 2 Si*", "steps": [{"step": "SiH2Cl2(g) → SiH2Cl2*", "times": "2", "rev-vdW-DF2": [-0.36, 0.0, 4.9, 4.9, 4.8], "r²SCAN+rVV10": [-0.37, 0.0, 4.9, 4.9, 4.8], "optB88-vdW": [-0.45, 0.0, 4.9, 4.9, 4.8], "RPBE": [0.19, 0.19, -0.4, 0.2, 0.7]}, {"step": "SiH2Cl2* → SiHCl2* + H*", "times": "2", "rev-vdW-DF2": [-0.76, 0.5, 7.4, 8.2, 8.8], "r²SCAN+rVV10": [-0.96, 0.56, 6.8, 7.7, 8.4], "optB88-vdW": [-0.75, 0.54, 7.0, 7.8, 8.4], "RPBE": [-0.63, 0.59, 6.5, 7.5, 8.1], "bonds_at_the_saddle": "Si–H 1.65 Å", "log10_prefactor": 12.6}, {"step": "SiHCl2* → SiHCl* + Cl*", "times": "2", "rev-vdW-DF2": [-0.04, 0.71, 4.9, 6.2, 7.1], "r²SCAN+rVV10": [0.0, 0.84, 3.5, 5.0, 6.1], "optB88-vdW": [-0.02, 0.79, 4.0, 5.5, 6.5], "RPBE": [-0.05, 0.85, 3.4, 5.0, 6.1], "bonds_at_the_saddle": "Cl–Si 2.28 Å", "log10_prefactor": 12.4}, {"step": "SiHCl* → SiH* + Cl*", "times": "2", "rev-vdW-DF2": [-0.26, 0.27, 9.8, 10.3, 10.6], "r²SCAN+rVV10": [-0.34, 0.29, 9.5, 10.1, 10.4], "optB88-vdW": [-0.24, 0.31, 9.4, 9.9, 10.3], "RPBE": [-0.2, 0.38, 8.6, 9.3, 9.8], "bonds_at_the_saddle": "Si–Cl 2.50 Å", "log10_prefactor": 12.6}, {"step": "SiH* → Si* + H*", "times": "2", "note": "Its lowest proposed path only rose, with no saddle, so the barrier is a lower bound for that path.", "rev-vdW-DF2": [-0.28, 0.14, 11.8, 12.0, 12.2], "r²SCAN+rVV10": [-0.3, 0.19, 11.3, 11.6, 11.8], "optB88-vdW": [-0.32, 0.14, 11.8, 12.0, 12.2], "RPBE": [-0.33, 0.14, 11.8, 12.0, 12.1], "log10_prefactor": 13.2}, {"step": "Cl* + H* → HCl*", "times": "4", "rev-vdW-DF2": [1.38, 1.63, -3.2, -0.4, 1.7], "r²SCAN+rVV10": [1.62, 1.89, -6.0, -2.6, -0.3], "optB88-vdW": [1.44, 1.69, -3.9, -0.9, 1.2], "RPBE": [1.24, 1.66, -3.6, -0.6, 1.4], "bonds_at_the_saddle": "Cl–H 1.53 Å", "log10_prefactor": 14.0}, {"step": "HCl* → HCl(g)", "times": "4", "rev-vdW-DF2": [0.2, 0.2, 12.0, 12.2, 12.3], "r²SCAN+rVV10": [0.2, 0.2, 12.0, 12.2, 12.3], "optB88-vdW": [0.23, 0.23, 11.7, 11.9, 12.1], "RPBE": [-0.01, 0.0, 13.0, 13.1, 13.1], "log10_prefactor": 13.9}]}]}, "competing_reactions": {"fastest_steps_of_each_reactant_and_ligand": {"Ni(PF3)4*": [{"step": "Ni(PF3)4* → Ni(PF3)4(g)", "rev-vdW-DF2": [0.49, 0.49, 12.5, 13.1, 13.1], "r²SCAN+rVV10": [0.58, 0.58, 11.6, 12.4, 13.0], "optB88-vdW": [0.68, 0.68, 10.4, 11.5, 12.2], "RPBE": [-0.24, 0.0, 13.0, 13.1, 13.1], "log10_prefactor": 17.4}, {"step": "Ni(PF3)4* → Ni(PF3)3* + PF3*", "values": "as above"}], "SiH2Cl2*": [{"step": "SiH2Cl2* → SiH2Cl2(g)", "rev-vdW-DF2": [0.36, 0.36, 12.5, 12.9, 13.1], "r²SCAN+rVV10": [0.37, 0.37, 12.3, 12.8, 13.1], "optB88-vdW": [0.45, 0.45, 11.5, 12.1, 12.5], "RPBE": [-0.19, 0.0, 13.0, 13.1, 13.1], "log10_prefactor": 16.1}, {"step": "SiH2Cl2* → SiHCl2* + H*", "values": "as above"}, {"step": "SiH2Cl2* → SiH2Cl* + Cl*", "rev-vdW-DF2": [-0.87, 0.58, 6.2, 7.2, 8.0], "r²SCAN+rVV10": [-1.01, 0.68, 5.2, 6.4, 7.2], "optB88-vdW": [-0.86, 0.6, 6.0, 7.1, 7.8], "RPBE": [-0.74, 0.85, 3.4, 4.9, 6.0], "bonds_at_the_saddle": "Cl–Si 2.25 Å", "log10_prefactor": 12.3}], "PF3*": [{"step": "PF3* → PF3(g)", "values": "as above"}, {"step": "PF3* → PF2* + F*", "rev-vdW-DF2": [-0.93, 0.73, 4.8, 6.1, 7.1], "r²SCAN+rVV10": [-1.08, 0.81, 3.9, 5.4, 6.5], "optB88-vdW": [-0.98, 0.77, 4.4, 5.8, 6.8], "RPBE": [-0.94, 0.86, 3.4, 4.9, 6.1], "bonds_at_the_saddle": "P–F 1.94 Å", "log10_prefactor": 12.5}]}, "the_precursor_alone": {"about": "One dose and purge of the precursor on the clean face at 400 °C, in rev-vdW-DF2's simulation.", "gases_given_off_less_taken_up_per_nm2": {}, "left_on_each_nm2": {"Si*": 1.6}}, "by_thermodynamics": {"about": "Each reactant's most favourable overall reaction by itself or with the film, whatever its rate, among the calculated solids and this network's gases, by rev-vdW-DF2's free energy at 300 °C.", "Ni(PF3)4": {"reaction": "8 NiSi2(s) + Ni(PF3)4(g) → 9 NiSi(s) + 4 SiP(s) + 3 SiF4(g)", "electronic energy, and free energy at 200, 300 and 400 °C with each gas at 1 bar, in eV": {"rev-vdW-DF2": [-10.32, -11.58, -11.81, -12.04], "r²SCAN+rVV10": [-9.83, -11.09, -11.32, -11.55], "optB88-vdW": [-11.24, -12.51, -12.74, -12.97], "RPBE": [-9.81, -11.08, -11.31, -11.54]}, "agreement": "The functionals agree on the sign at 300 °C, where they differ by up to 1.43 eV, or 12% of its mean size."}, "SiH2Cl2": {"reaction": "SiH2Cl2(g) → 1/2 Si(s) + 1/2 SiCl4(g) + H2(g)", "electronic energy, and free energy at 200, 300 and 400 °C with each gas at 1 bar, in eV": {"rev-vdW-DF2": [-0.11, -0.29, -0.31, -0.35], "r²SCAN+rVV10": [-0.09, -0.27, -0.3, -0.33], "optB88-vdW": [-0.08, -0.26, -0.29, -0.32], "RPBE": [0.05, -0.13, -0.16, -0.19]}, "agreement": "The functionals agree on the sign at 300 °C, where they differ by up to 0.15 eV, or 57% of its mean size."}}, "decomposition_in_the_gas": {"method": "Single points in Gaussian bases in our DFT code, on PBE0-D3(BJ) structures, for the single steps that a search with the learned potential OrbMol-v2 found likeliest. Saddles have transition-state theory's rates, and bonds that break without one a ceiling, from rejoining at every collision. The rates are for 10 Pa of the vapour in 100 Pa of N2, and are forward ones alone, so less is lost where the products rejoin. Surfaces, chains and routes of several steps aren't counted, and can be far faster. Against 5 measured rates of silanes' and aluminium alkyls' eliminations at high pressure, the rates were off by a mean factor of 18.1 in ωB97M-V, 19.8 in PBE0-D3(BJ) and 86.0 in r²SCAN-D4. As free-energy barriers, in ωB97M-V, 8 differences between them of over 0.2 eV (0.68 on average) were 29% off, and 100% had the right sign. So ωB97M-V missed our pass mark (tenfold, with differences under 50% off and 85% right in sign). No transition metal's rate was checked, nor the slowing at low pressure. These rates aren't in the simulation.", "Ni(PF3)4": {"fastest_at_400_°C": "Ni(PF3)4 → Ni(PF3)3 + PF3", "log10 of a ceiling on the calculated channels' forward rate per second at 200, 300 and 400 °C": {"ωB97M-V": [4.4, 6.3, 6.7], "PBE0-D3(BJ)": [3.4, 6.0, 6.6], "r²SCAN-D4": [0.8, 4.1, 6.1], "ωB97M(2)": [-0.8, 2.8, 5.3], "CCSD(T)": [2.4, 5.4, 6.5]}}, "SiH2Cl2": {"fastest_at_400_°C": "SiH2Cl2 → SiHCl + HCl", "log10 of the calculated channels' forward rate per second at 200, 300 and 400 °C": {"ωB97M-V": [-18.9, -13.3, -9.4], "PBE0-D3(BJ)": [-17.4, -12.1, -8.4], "r²SCAN-D4": [-18.2, -12.7, -8.9], "ωB97M(2)": [-19.7, -14.0, -10.0], "CCSD(T)": [-19.3, -13.6, -9.7]}}}}, "simulated_growth": {"about": "Simulated every 25 °C. Growth is the metal's atoms a nm² in the last cycle, and counts from 0.15. It's unlimited, as in chemical vapour deposition, if it's over 30 or if a dose of the precursor by itself still deposits over a quarter as much after 200 to 1,900 s of it, on the shared steps, which lack any traps or routes that this cycle's add. That deposit may then still be changing, by tenfold or more. What one reactant deposits otherwise is named at about that share, and etching is a net loss of the metal. Such rates assume an endless supply of gas. Self-limited growth needn't be saturated, since the cycle may clear the residues that stop a reactant by itself. A window is where growth is self-limited, the metal's share of the deposit is within 9 at.% of the film's, the precursor doesn't go on depositing with its residues, and no foreign solid is named. One is named only if it's favoured at the end of every dose (in unlimited growth, of the precursor's), among the elements and the incomplete set of compounds, nearly all binary, that were calculated. The face also has to hold over one atom a nm² of each of its foreign elements, even if only in whole ligands, so a solid may be favoured within a window too. Of several, the one that gains most for each of its atoms is named, though another may be more stable. All four functionals put every checked deposition from a halide, a carbonyl or RuO4 too far uphill, by about half of its enthalpy's mean size, so a lack of growth, or etching, may be false even where they agree.", "rev-vdW-DF2": {"outcomes": {"50 to 650 °C": "no growth of NiSi2"}, "°C": [100, 150, 200, 250, 300, 350, 400], "Ni in a cycle": [0, 0, 0, 0, 0, 0, 0], "Si in a cycle": [0, 0, 0, 0, 0, 0, 0], "Ni from the precursor alone": [0, 0, 0, 0, 0, 0, 0], "at_400_°C_where_the_cycles_give_no_growth": {"left_on_each_nm2": {"Si*": 16}, "most_limiting_step": "Ni(PF3)4* → Ni(PF3)3* + PF3*, in the dose and purge of Ni(PF3)4. Its barrier on the bare face is 1.30 eV. Made ten times faster both ways, it raises the growth a few cycles later from 5.6e-06 to 5.6e-05, the most of 18 tried that pile up no residue. Over the last 20 of 200 more cycles the mean growth is 5.6e-05 with that haste, and 5.6e-06 without."}}, "r²SCAN+rVV10": {"outcomes": {"50 to 650 °C": "no growth of NiSi2"}, "°C": [100, 150, 200, 250, 300, 350, 400], "Ni in a cycle": [0, 0, 0, 0, 0, 0, 0], "Si in a cycle": [0, 0, 0, 0, 0, 0, 0], "Ni from the precursor alone": [0, 0, 0, 0, 0, 0, 0], "at_400_°C_where_the_cycles_give_no_growth": {"left_on_each_nm2": {"Si*": 15, "Cl*": 0.11}, "most_limiting_step": "Ni(PF3)4* → Ni(PF3)3* + PF3*, in the dose and purge of Ni(PF3)4. Its barrier on the bare face is 1.50 eV. Made ten times faster both ways, it raises the growth a few cycles later from 8.2e-07 to 8.2e-06, the most of 18 tried that pile up no residue. Over the last 20 of 200 more cycles the mean growth is 8.2e-06 with that haste, and 8.2e-07 without."}}, "optB88-vdW": {"outcomes": {"50 to 650 °C": "no growth of NiSi2"}, "°C": [100, 150, 200, 250, 300, 350, 400], "Ni in a cycle": [0, 0, 0, 0, 0, 0, 0], "Si in a cycle": [0, 0, 0, 0, 0, 0, 0], "Ni from the precursor alone": [0, 0, 0, 0, 0, 0, 0], "at_400_°C_where_the_cycles_give_no_growth": {"left_on_each_nm2": {"Si*": 16}, "most_limiting_step": "Ni(PF3)4* → Ni(PF3)3* + PF3*, in the dose and purge of Ni(PF3)4. Its barrier on the bare face is 1.22 eV. Made ten times faster both ways, it raises the growth a few cycles later from 0.00069 to 0.0069, the most of 17 tried that pile up no residue. Over the last 20 of 200 more cycles the mean growth is 0.0069 with that haste, and 0.00069 without."}}, "RPBE": {"outcomes": {"50 to 650 °C": "no growth of NiSi2"}, "°C": [100, 150, 200, 250, 300, 350, 400], "Ni in a cycle": [0, 0, 0, 0, 0, 0, 0], "Si in a cycle": [0, 0, 0, 0, 0, 0, 0], "Ni from the precursor alone": [0, 0, 0, 0, 0, 0, 0], "at_400_°C_where_the_cycles_give_no_growth": {"left_on_each_nm2": {"Si*": 1.5}}}, "rev-vdW-DF2, if every adsorbate crowds every other": {"50 to 650 °C": "no growth of NiSi2"}, "rev-vdW-DF2, if a metal atom can join or leave the film with one halogen, as at a kink": {"50 to 650 °C": "no growth of NiSi2"}}, "one_simulated_cycle": {"about": "Cycle 100 of rev-vdW-DF2's simulation at 400 °C, on each nm². Only the largest amounts are given.", "doses": [{"dose": "Ni(PF3)4", "gases_given_off_less_taken_up": {}, "left_after_its_purge": {"Si*": 16}, "change_in_solids": {}}, {"dose": "SiH2Cl2", "gases_given_off_less_taken_up": {"SiH2Cl2(g)": -0.012, "SiCl2(g)": 0.012, "H2(g)": 0.012}, "left_after_its_purge": {"Si*": 16}, "change_in_solids": {}}]}, "simulated_window_up_to_400_°C": {"rev-vdW-DF2": "none", "r²SCAN+rVV10": "none", "optB88-vdW": "none", "RPBE": "none", "agreement": "No functional has one.", "rev-vdW-DF2, if every adsorbate crowds every other": "none", "rev-vdW-DF2, if a metal atom can join or leave the film with one halogen, as at a kink": "none"}}